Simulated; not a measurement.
{"formula": "TmH3", "space_group": "P-3c1", "property": "electric field gradients and quadrupole couplings", "method": {"name": "r²SCAN", "program": "our DFT code", "known_error": "In our tests on 74 crystals, 83 quadrupole couplings of various elements lay typically 10% from the measured ones, and within 25% four times in five, though small ones can be far off."}, "notes": ["The gradients are for atoms at rest. Vzz is the tensor's principal value of largest size. A coupling is the size of eQVzz/h, for the isotope's tabulated quadrupole moment Q (Stone, IAEA, INDC(NDS)-0833, 2021). A site's number counts its element's sites in the structure's order.", "In our tests on five metals of lanthanides with 4f in the core, each relaxed in both codes, our DFT code's and VASP's gradients at atoms other than the lanthanide and Pt differed by up to a quarter, and small ones and their asymmetries by more.", "Our tests had no ²H.", "Any hyperfine field from the 4f moments of Tm is left out.", "The remaining notes are on the crystal's structure and ground state.", "Tm is calculated as trivalent, with its 4f electrons held in the core, so their moment and levels are left out. Its PAW file is pslibrary's, regenerated with an added f projector that was set by agreement with VASP.", "Tm's empty 4f level may really lie below the conduction band, and narrow the gap."], "caution": "Some of these results are doubtful; see the notes after them.", "values": {"sites": {"Tm": {"Vzz_1e21_V_per_m2": null}, "H1": {"Vzz_1e21_V_per_m2": -0.62, "asymmetry": 0.0, "Vzz_axis": "along c", "isotope": "2H", "quadrupole_coupling_size_MHz": 0.043, "highest_NQR_line_MHz": 0.032}, "H2": {"Vzz_1e21_V_per_m2": -0.59, "asymmetry": 0.0, "Vzz_axis": "along c", "isotope": "2H", "quadrupole_coupling_size_MHz": 0.041, "highest_NQR_line_MHz": 0.031}, "H3": {"Vzz_1e21_V_per_m2": -0.24, "asymmetry": 0.91, "Vzz_axis": "at 67° to the line to its nearest atom, an H", "isotope": "2H", "quadrupole_coupling_size_MHz": 0.017, "highest_NQR_line_MHz": 0.016}}}, "structure": {"cell": {"a": 6.173, "c": 6.453}, "sites": [["Tm", "6f", 0.3376, 0, 0.25], ["H", "2a", 0, 0, 0.25], ["H", "4d", "1/3", "2/3", 0.1878], ["H", "12g", 0.0326, 0.3532, 0.9097]], "relaxed_in": "r²SCAN", "starting_structure": "a calculated one from the Materials Project"}, "ground_state": {"method": "r²SCAN", "program": "our DFT code", "energy_above_hull_meV_per_atom": 0, "magnetic_order_without_4f_moments": "none"}, "notes_on_the_results": {"notes": ["In 10²¹ V/m², Vzz comes out as +8.5 (asymmetry 0.16) at Tm. That isn't given as a value, since the 4f electrons are frozen as a round shell, which leaves out their own gradient.", "Where the asymmetry is near 1, Vzz's sign and axis say little.", "The remaining notes are on the crystal's structure and ground state.", "The ground state's bands, in r²SCAN, touch or overlap only slightly, and that functional can close a real gap."]}, "run_times": {"this_property": ["Our DFT code, r²SCAN single point with electric field gradients (24 atoms, 180 k-points): 5 s on 4 vCPUs (AMD EPYC)."]}}